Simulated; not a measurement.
{"formula": "C10H12CuN8S2", "space_group": "P2_1/c", "property": "band gap", "method": {"name": "HSE06, without phonons or spin–orbit coupling", "program": "dft", "known_error": "In our tests on 44 magnetic insulators of 3d metals, HSE06 missed the measured gap, mostly an edge of absorption, by 0.7 eV on average, and was usually too wide."}, "notes": ["The least direct gap is taken within one spin.", "Excitations within a partly filled d shell can absorb light far below this gap.", "Coordinates of k are in the reciprocal axes of the conventional cell.", "The remaining notes are on the crystal's structure and ground state.", "r²SCAN+rVV10 can choose the wrong magnetic order, or give one to a crystal that really has none."], "caution": "The crystal's structure or ground state is in some doubt; see the notes after the results.", "structure": {"cell": {"a": 9.617, "b": 8.47, "c": 9.047, "beta": 108.9}, "sites": [["Cu", "2a", 0, 0, 0], ["C", "4e", 0.0614, 0.1253, 0.7157], ["C", "4e", 0.2327, 0.7462, 0.5978], ["C", "4e", 0.3057, 0.557, 0.4876], ["C", "4e", 0.4485, 0.0339, 0.424], ["C", "4e", 0.4698, 0.6003, 0.18], ["N", "4e", -0.0054, 0.0737, 0.7934], ["N", "4e", 0.1884, 0.6096, 0.525], ["N", "4e", 0.3708, 0.7278, 0.1033], ["N", "4e", 0.4197, 0.6526, 0.5339], ["H", "4e", 0.1681, 0.6756, 0.1437], ["H", "4e", 0.3082, 0.0526, 0.9278], ["H", "4e", 0.3739, 0.5574, 0.857], ["H", "4e", 0.3784, 0.1255, 0.4476], ["H", "4e", 0.4017, 0.5107, 0.2096], ["H", "4e", 0.4537, 0.1478, 0.2121], ["S", "4e", 0.1518, 0.1928, 0.6066]], "relaxed_in": "r²SCAN+rVV10", "starting_structure": "a measured one from the Crystallography Open Database"}, "values": {"band_gap_eV": 3.21, "gap_type": "between opposite spins", "valence_top_at": "Γ", "conduction_bottom_at": "zone-boundary point k = (0.5, 0, 0)", "least_direct_gap_eV": 3.24, "least_direct_gap_at": "zone-boundary point k = (0.5, 0.5, −0.5)", "sizes_of_the_largest_moments_within_atomic_spheres_μB": {"Cu": 0.74}}, "ground_state": {"method": "r²SCAN+rVV10", "program": "dft", "energy_above_hull_meV_per_atom": 225, "band_gap_eV": 1.47, "magnetic_order": "ferromagnetic", "kind_of_order_is_decided_in_this_method": false}, "notes_on_the_results": {"notes": ["The valence top is in the majority spin, and the conduction bottom in the other.", "The remaining notes are on the crystal's structure and ground state.", "Its volume ends 6% smaller than in the measured structure from which it began. The calculation leaves out thermal and zero-point expansion.", "The magnetic order is undecided, since the lowest states are too close to rank with confidence."]}, "run_times": {"this_property": ["HSE06 single point with band energies (66 atoms, 12 k-points, bands at 7 k-points, spin-polarised): 68 s on 32 vCPUs (AMD EPYC)."]}}